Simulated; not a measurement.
{"formula": "BiInS3", "space_group": "Ama2", "property": "one free layer's structure and bands, and the energy to peel it off the crystal", "method": {"name": "r²SCAN+rVV10, with HSE06 for the gap that is marked so", "program": "dft", "known_error": "In our tests its exfoliation energies lay within the wide scatter of measurements for three crystals and 35% under the one measurement for a fourth, the gaps of 11 monolayers were on average a fifth narrower than tunnelling spectra give on a substrate (which itself narrows them), and the ionisation energies of three dichalcogenides were within 0.15 eV of the usual values on a substrate, so that with the narrow gaps their affinities came out 0.4 to 0.6 eV too large, while wide-gap BN's ionisation energy was 1.5 eV too small. Those tests were all without HSE06."}, "notes": ["X lies along the layer's a, and Y along its b.", "The layer's other figures leave out spin–orbit coupling.", "The shortest contact between the crystal's layers is S–S.", "The layer was relaxed with about 14 Å of vacuum between its images, keeping its symmetry, and wasn't tested for distortions or unstable vibrations. Its cell is converged to about 0.3% by its stress, with any steps made between relaxations in fixed cells.", "The space group and the ground state are the bulk crystal's, as are the sizes of the errors in the later notes, though their warnings about the method hold for the layer too."], "caution": "Some of these results are doubtful; see the notes after them.", "values": {"exfoliation_energy_meV_per_Å2": 14.9, "exfoliation_energy_meV_per_atom": 39, "exfoliation_energy_from_a_better_stacking_meV_per_Å2": 16.9, "layer_band_gap_eV": 1.86, "layer_gap_is_direct": false, "layer_least_direct_gap_eV": 2.28, "layer_valence_top_at": "a point 0.4 of the way from Γ to X", "layer_conduction_bottom_at": "Γ", "layer_band_gap_hse06_eV": 2.24, "layer_band_gap_with_spin_orbit_eV": 1.55, "layer_ionisation_energy_eV": 6.5, "layer_electron_affinity_eV": 4.64, "layer_magnetic_order": "none", "layer_thickness_between_outermost_nuclei_Å": 6.68, "layer_strain_when_freed_percent": {"least": -0.4, "greatest": 0.3}, "layer_spacing_in_the_crystal_Å": 9.63, "shortest_contact_between_layers_Å": 3.54}, "structure": {"free_layer": {"layer_group_in_its_standard_setting": "pm2_1n", "cell": {"a": 3.797, "b": 6.871, "gamma": 90.0}, "columns": ["element", "x", "y", "height_Å"], "atoms": [["Bi", 0.5, 0.5081, -1.845], ["Bi", 0.0, 0.0081, 1.845], ["In", 0.0, 0.9917, -2.008], ["In", 0.5, 0.4917, 2.008], ["S", 0.0, 0.6721, -3.339], ["S", 0.5, 0.1699, -3.202], ["S", 0.5, 0.8731, -0.285], ["S", 0.0, 0.3731, 0.285], ["S", 0.0, 0.6699, 3.202], ["S", 0.5, 0.1721, 3.339]], "relaxed_in": "r²SCAN+rVV10"}, "bulk_crystal": {"cell": {"a": 3.812, "b": 19.267, "c": 6.848}, "sites": [["Bi", "4b", 0.25, 0.1553, 0], ["In", "4b", 0.25, 0.3554, 0.0147], ["S", "4b", 0.25, 0.0829, 0.3372], ["S", "4b", 0.25, 0.2345, 0.6322], ["S", "4b", 0.25, 0.4224, 0.3378]], "relaxed_in": "r²SCAN+rVV10", "starting_structure": "a calculated one from the Alexandria database"}}, "ground_state": {"method": "r²SCAN+rVV10", "program": "dft", "energy_above_hull_meV_per_atom": 69, "magnetic_order": "none"}, "notes_on_the_results": {"notes": ["By an estimate from runs of rigid layers, the crystal would gain 1.9 meV/Å² by sliding its layers to another stacking.", "Where the edges lie is less sure than the gap, since other valleys may come close.", "In HSE06, by the DFT code, at the same positions and without spin–orbit coupling, the layer's gap is 2.24 eV, indirect by 0.43 eV. The crystal's gap in HSE06 is 1.88 eV.", "In the DFT code's r²SCAN+rVV10, the layer's gap is 1.55 eV with spin–orbit coupling and 1.86 eV without.", "The remaining notes are on the crystal's structure and ground state.", "The crystal lies 69 meV per atom above another structure of this formula, one built by analogy with a form of InSbS₃, in space group Pnma.", "Spin–orbit coupling narrows the gap in r²SCAN+rVV10 little, if at all. In our tests on such compounds of Pb, Bi or Po, that gap was typically 20 to 30% narrower than HSE06's, which may itself be too wide."]}, "run_times": {"this_property": ["r²SCAN+rVV10 single point, 28 runs (10 atoms): from 12 s (18 k-points, cell with vacuum) to 20 s (72 k-points) on 4 vCPUs (AMD EPYC), summing to 8.1 min.", "r²SCAN+rVV10 relaxation in a fixed cell, 3 runs (10 atoms, 24 k-points, cell with vacuum): from 9 s (4 steps) to 12 s (5 steps) on 16 vCPUs (AMD EPYC), summing to 32 s.", "r²SCAN+rVV10 relaxation in a fixed cell (10 atoms, 24 k-points, cell with vacuum, 5 steps): 43 s on 4 vCPUs (AMD EPYC).", "r²SCAN+rVV10 single point with band energies, 2 runs (10 atoms, bands at 44 k-points): 15 s (24 k-points, cell with vacuum) and 15 s (18 k-points) on 16 vCPUs (AMD EPYC).", "r²SCAN+rVV10 single point with band energies, 2 runs (10 atoms, bands at 18 k-points): 21 s (24 k-points, cell with vacuum) and 22 s (18 k-points) on 4 vCPUs (AMD EPYC).", "HSE06 single point with band energies, 2 runs (10 atoms): 38 s (60 k-points, bands at 2 k-points) and 44 s (18 k-points, bands at 4 k-points) on 16 vCPUs (AMD EPYC).", "r²SCAN+rVV10+SOC single point with band energies, 2 runs (10 atoms, 18 k-points, cell with vacuum): 25 s (bands at 15 k-points) and 30 s (with a search for the band edges over many further k-points) on 16 vCPUs (AMD EPYC).", "Together these used 91 vCPU-minutes."]}}